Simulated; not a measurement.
{"formula": "BiCu7O12", "space_group": "Im-3", "property": "orbital make-up of the electronic states", "method": {"name": "r²SCAN, with Löwdin's projections of the states", "program": "our DFT code", "known_error": "In our tests on 61 crystals, our DFT code and VASP agreed within 0.05 eV on a centre and 1 point on a share nine times in ten, but another choice of orbitals often changes a share by 10 to 60% of itself, and typically moves a centre by 0.1 eV, or by 0.3 for an early metal's d and 0.7 for a metal's p."}, "notes": ["Our DFT code projects the states on free atoms' orbitals, made orthogonal by Löwdin's method, and our own script averages over energy, so counts and shares are approximate.", "A shell's centre is the mean energy of the middle 80% of its filled states, over all its element's atoms, and its marks are the means around their 10% and 90% points. Its count includes its share of the bonds, so a formally empty shell has one too.", "What a shell has below the lowest energy that is counted, as in the 2s bands of N, O and F, is left out, so its count can be short.", "Energies are from the valence-band top, and states are counted down to −12 eV, or −17 for Bi 6s. A shell may have gaps between its marks, so its centre is a mean and needn't be a level. Weight in a distant band can pull a mark far out, and the centre too.", "The shares of the highest filled and the lowest empty state are means over any states that are degenerate with them. Those within 0.3 eV can differ, since a flatter band nearby can outweigh that state.", "The rest of the states lies in shells that aren't named, such as most elements' outer s, or in no orbital, as between the atoms. Most metals' empty p shells aren't projected on, so their neighbours' counts and shares take in part of that weight.", "These states are calculated without spin–orbit coupling, which would split Bi 6p.", "The remaining notes are on the crystal's structure and ground state.", "r²SCAN binds monovalent Cu in oxides too weakly against divalent Cu and the metal, by about 0.1 eV for each Cu atom in our test against measurement. So it makes Cu₂O unstable against CuO and Cu, though the real one is stable.", "r²SCAN can choose the wrong magnetic order, or give one to a crystal that really has none."], "caution": "The crystal's structure or ground state is in some doubt; see the notes after the results.", "values": {"filled_shells": {"Bi 6s": {"electrons_per_atom": 1.9, "centre_eV": -8.23, "lower_mark_eV": -9.8, "upper_mark_eV": -1.2}, "Bi 6p": {"electrons_per_atom": 1.2, "centre_eV": -3.8, "lower_mark_eV": -6.2, "upper_mark_eV": -1.4}, "Cu 3d": {"electrons_per_atom": 9.0, "centre_eV": -3.35, "lower_mark_eV": -5.8, "upper_mark_eV": -1.3}, "O 2p": {"electrons_per_atom": 5.0, "centre_eV": -3.25, "lower_mark_eV": -6.2, "upper_mark_eV": -0.5}}, "shares_within_0.3_eV_of_the_valence_band_top_percent": {"O 2p": 67, "Cu 3d": 26, "Bi 6s": 4, "the rest": 3}, "shares_within_0.3_eV_of_the_conduction_band_bottom_percent": {"Cu 3d": 48, "O 2p": 46, "the rest": 7}, "shares_of_the_highest_filled_state_percent": {"O 2p": 69, "Cu 3d": 28, "the rest": 3}, "shares_of_the_lowest_empty_state_percent": {"Cu 3d": 51, "O 2p": 41, "the rest": 8}}, "structure": {"cell": {"a": 7.272}, "sites": [["Bi", "2a", 0, 0, 0], ["Cu", "6b", 0, 0.5, 0.5], ["Cu", "8c", 0.25, 0.25, 0.25], ["O", "24g", 0, 0.1716, 0.3122]], "relaxed_in": "r²SCAN", "starting_structure": "a calculated one from the Alexandria database"}, "ground_state": {"method": "r²SCAN", "program": "our DFT code", "energy_above_hull_meV_per_atom": 29, "magnetic_order": "antiferromagnetic"}, "notes_on_the_results": {"notes": ["The remaining notes are on the crystal's structure and ground state.", "The ground state's band edges weren't searched for again with spin–orbit coupling, so its gap with that may be too wide.", "Without a U, the gap in r²SCAN of a compound with moments on an open d shell can be several times too narrow."]}, "run_times": {"this_property": ["Our DFT code, r²SCAN single point with density of states (40 atoms, 4×4×4 k-mesh, 8×8×8 k-mesh for the density of states, spin-polarised): 59 s on 16 vCPUs (AMD EPYC)."]}}